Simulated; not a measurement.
{"title": "Infrared bands before and after a step. Ligand's swap with surface hydrogen, on Ge(100)-(2×1), with one H on each dimer atom: Hf(NEtMe)₄ swaps NEtMe for the hydrogen of Ge–H", "sort": "ligand's swap with surface hydrogen", "process": "Steps of this sort occur in area-selective deposition. These molecules and this surface are one of many combinations that were calculated for comparison, and need not be a working process.", "equation": "Ge–H* + Hf(NEtMe)₄ → Ge–NEtMe* + HfH(NEtMe)₃", "notation": "A star marks what is bound to the surface. NEtMe is ethylmethylamido.", "surface": "Ge(100)-(2×1), with one H on each dimer atom", "molecules": ["Hf(NEtMe)₄, tetrakis(ethylmethylamido)hafnium (TEMAH)"], "series": [{"series": "on several surfaces: Hf(NEtMe)₄ swaps NEtMe for the hydrogen of X–H", "what_changes": "the surface", "here": "Ge(100)-(2×1), with one H on each dimer atom"}, {"series": "on Ge(100)-(2×1), with one H on each dimer atom: HfL₄ swaps L for the hydrogen of Ge–H", "what_changes": "the ligand L", "here": "NEtMe"}], "method": {"structures": "The slab was cut from the bulk crystal, with 7 atomic layers and an H-capped back. The lowest 2 layers and their H are held. The cell has r²SCAN+rVV10's own lattice constants. A learned potential (or in a few steps a rule) proposed the step's product, and r²SCAN+rVV10 in our DFT code relaxed it and the surface before the step. Lower forms may exist. The periodic cell is 11.31 by 11.31 Å at 90°, with about 10 Å of vacuum along z. For this record each method relaxed all but the 32 held atoms again, in that same cell, by our quasi-Newton optimiser on VASP's forces, to 0.015 eV/Å unless a doubt says otherwise.", "dft": "Plane-wave PAW DFT in VASP 6.6.1, with a cutoff of 520 eV, a 2×2 mesh of k-points shifted from Γ by 0.5 and 0.5 of a step, Gaussian smearing of 0.01 eV, a dipole correction, and no spin unless a note says so. The slab's Ge has no semicore shells, but for some or all of the atoms that move. A value is r²SCAN+rVV10's unless it names another method.", "vibrations": "Each method's force constants are from central differences of its forces, at ±0.03 Å, or ±0.015 Å for an H on C, N, O, F or another H. Only the atoms whose positions are listed move: the added and the reacting groups, some other groups whose bond to H the step stretches, shortens or turns, and some of the atoms that hold them. The others are held in place, and atoms that a translation of the slab relates share their constants.", "bands": "A band gathers nearby modes with one assignment, and gives their summed intensity and their mean wavenumber, weighted by the intensities of r²SCAN+rVV10's modes. Another method's modes, and those with every moving H replaced by D, are matched by overlap, and left out where that is poor. Modes under 300 cm⁻¹ aren't given, nor the slab's own, nor most that are dark because like groups move out of phase. A band's coupling is the kinetic energy that the held neighbours would have as free masses, as a share of its own. It's stated from 4%, where the band is less sure, and the band is left out from 8%, or from 30% for a ligand's own motion. Some that are given still lie among the slab's own phonons, and would mix with them.", "assignments": "Our code makes the assignments, by each bond's share of the potential energy and the bends' kinetic energies. Shares are rough for bends, and for bonds in a ring or a bridge, so a name with a share under half is unsure too. “On” lists a group's bonded neighbours, and a dash says nothing of a bond's order. Symmetric and antisymmetric compare a bridge's bonds to like atoms, and otherwise the like bonds of the atom that is named first. A skeletal bend changes the directions of the named atom's bonds to heavy atoms. Its share is scaled down above 1100 cm⁻¹, where such motion is mostly recoil. A force constant is the Cartesian one between the bond's two atoms, along the bond, and not a valence one.", "intensities": "An intensity is the usual double-harmonic one, per mole of cells, for only the named directions of the field. The normal one is from the slope of the whole cell's dipole, so it includes the slab's screening, and is that for a field in the vacuum. That slope is found from the forces in fields of ±0.1 V/Å. The in-plane one sums both directions, from PBEsol's Born charges by perturbation theory, with no dipole correction. These are rough on so few k-points, and what their sum misses zero by is taken off the slab's own heavy atoms. ", "anharmonicity": "“With anharmonicity” is an estimate for stretches of H, which takes each bond as a Morse oscillator whose exponent is from DFT's forces at ±0.06 Å, with one exponent for all of a carbon's H. It's rough for hydrogen-bonded groups."}, "known_errors": ["Against 31 measured bands of groups on semiconductors, r²SCAN+rVV10's wavenumbers (with anharmonicity for stretches of H, and otherwise harmonic) are a median 0.6% off, or 12 cm⁻¹, with 12 too high. 30 are within 6%, and the worst is 7% off. Of 23 differences of 20 cm⁻¹ or more between like bands, 23 have the right sign, and their median error is 30%. That passed our marks, which were a median of 2.5%, nine in ten within 6%, four signs in five, and differences to 50%.", "Intensities weren't checked on surfaces. In 21 measured bands of 8 small gases, r²SCAN+rVV10's are a median 18% off, and lie between 0.7 and 1.6 times the measured ones, which are themselves unsure by 10 to 20%.", "On 10 structures, letting one more shell of atoms move moved the bands above 1200 cm⁻¹ by a median of under 0.1% (at most 0.9%), and moved or split the lower ones by a median 0.7% (at most 7.4%). The former's intensities of over 10 km/mol changed by a median of under 1% (at most 87%).", "On 10 structures, a cutoff of 800 eV with finer grids (or on a metal a finer k-mesh and semicore shells) moved the bands above 1200 cm⁻¹ by a median 0.4% (at most 0.9%), and moved or split the lower ones by a median 0.2% (at most 2.1%). The former's intensities of over 10 km/mol changed by a median 3% (at most 25%).", "Wavenumbers are unscaled, and are for this one structure at rest, with its periodic images moving in phase. Overtones, Fermi resonances, line widths, temperature, other conformers and sites, and coupling to groups that are held are all left out."], "before_the_step": {"moving_atoms": "GeH", "modes_given": "3 of 6", "bands": [{"assignment": "Ge–H stretch of GeH on three Ge", "at": "Ge50", "modes": 1, "harmonic_per_cm": {"r²SCAN+rVV10": 2057, "rev-vdW-DF2": 1965, "PBEsol": 1997}, "with_anharmonicity_per_cm": 1976, "harmonic_with_D_per_cm": 1464, "bond_Å": {"r²SCAN+rVV10": 1.541, "rev-vdW-DF2": 1.557, "PBEsol": 1.549}, "force_constant_eV_per_Å2": 15.0}, {"assignment": "bend of GeH on three Ge", "at": "Ge50", "modes": 2, "harmonic_per_cm": {"r²SCAN+rVV10": 555, "rev-vdW-DF2": 516, "PBEsol": 527}, "range_per_cm": [552, 557], "harmonic_with_D_per_cm": 396, "normal_intensity_km_per_mol": {"r²SCAN+rVV10": 0.3, "rev-vdW-DF2": 0.3, "PBEsol": 0.2}}], "agreement": "rev-vdW-DF2's wavenumbers lie a mean 5.7% below r²SCAN+rVV10's. PBEsol's wavenumbers lie a mean 4.0% below r²SCAN+rVV10's.", "positions_Å": "Ge50 9.02 7.95 14.04; H74 8.64 8.33 15.48"}, "after_the_step": {"moving_atoms": "GeC₃H₈N", "modes_given": "29 of 39", "bands": [{"assignment": "antisymmetric C–H stretch of CH₃ on C", "at": "C94", "modes": 2, "harmonic_per_cm": {"r²SCAN+rVV10": 3100, "rev-vdW-DF2": 3012, "PBEsol": 3031}, "range_per_cm": [3097, 3103], "with_anharmonicity_per_cm": 2971, "harmonic_with_D_per_cm": 2296, "normal_intensity_km_per_mol": {"r²SCAN+rVV10": 8.6, "rev-vdW-DF2": 9.3, "PBEsol": 5.2}, "in_plane_intensity_km_per_mol": {"PBEsol": 47}, "bond_Å": {"r²SCAN+rVV10": 1.093, "rev-vdW-DF2": 1.102, "PBEsol": 1.103}, "force_constant_eV_per_Å2": 29.9}, {"assignment": "antisymmetric C–H stretch of CH₃ on N", "at": "C97", "modes": 1, "harmonic_per_cm": {"r²SCAN+rVV10": 3076, "rev-vdW-DF2": 2996, "PBEsol": 3003}, "with_anharmonicity_per_cm": 2938, "harmonic_with_D_per_cm": 2279, "normal_intensity_km_per_mol": {"r²SCAN+rVV10": 4.3, "rev-vdW-DF2": 2.2, "PBEsol": 3.1}, "in_plane_intensity_km_per_mol": {"PBEsol": 7.8}, "bond_Å": {"r²SCAN+rVV10": 1.094, "rev-vdW-DF2": 1.102, "PBEsol": 1.105}, "force_constant_eV_per_Å2": 29.4}, {"assignment": "C–H stretch of CH₃ on N", "at": "C97", "modes": 1, "harmonic_per_cm": {"r²SCAN+rVV10": 3031, "rev-vdW-DF2": 2948, "PBEsol": 2955}, "with_anharmonicity_per_cm": 2893, "harmonic_with_D_per_cm": 2233, "normal_intensity_km_per_mol": {"r²SCAN+rVV10": 21, "rev-vdW-DF2": 23, "PBEsol": 21}, "in_plane_intensity_km_per_mol": {"PBEsol": 15}, "bond_Å": {"r²SCAN+rVV10": 1.095, "rev-vdW-DF2": 1.104, "PBEsol": 1.107}, "force_constant_eV_per_Å2": 28.9}, {"assignment": "symmetric C–H stretch of CH₃ on C", "at": "C94", "modes": 1, "harmonic_per_cm": {"r²SCAN+rVV10": 3020, "rev-vdW-DF2": 2940, "PBEsol": 2950}, "with_anharmonicity_per_cm": 2890, "harmonic_with_D_per_cm": 2170, "normal_intensity_km_per_mol": {"r²SCAN+rVV10": 4.4, "rev-vdW-DF2": 1.2, "PBEsol": 1.6}, "in_plane_intensity_km_per_mol": {"PBEsol": 8.5}, "bond_Å": {"r²SCAN+rVV10": 1.093, "rev-vdW-DF2": 1.102, "PBEsol": 1.103}, "force_constant_eV_per_Å2": 29.9}, {"assignment": "C–H stretch of CH₂ on C and N", "at": "C95", "modes": 1, "harmonic_per_cm": {"r²SCAN+rVV10": 2992, "rev-vdW-DF2": 2907, "PBEsol": 2912}, "with_anharmonicity_per_cm": 2857, "harmonic_with_D_per_cm": 2209, "normal_intensity_km_per_mol": {"r²SCAN+rVV10": 5.0, "rev-vdW-DF2": 4.0, "PBEsol": 3.2}, "in_plane_intensity_km_per_mol": {"PBEsol": 14}, "bond_Å": {"r²SCAN+rVV10": 1.099, "rev-vdW-DF2": 1.108, "PBEsol": 1.11}, "force_constant_eV_per_Å2": 27.8}, {"assignment": "C–H stretch of CH₃ on N", "at": "C97", "modes": 1, "harmonic_per_cm": {"r²SCAN+rVV10": 2930, "rev-vdW-DF2": 2844, "PBEsol": 2850}, "with_anharmonicity_per_cm": 2791, "harmonic_with_D_per_cm": 2113, "normal_intensity_km_per_mol": {"r²SCAN+rVV10": 10, "rev-vdW-DF2": 11, "PBEsol": 11}, "in_plane_intensity_km_per_mol": {"PBEsol": 87}, "bond_Å": {"r²SCAN+rVV10": 1.103, "rev-vdW-DF2": 1.112, "PBEsol": 1.114}, "force_constant_eV_per_Å2": 27.0}, {"assignment": "C–H stretch of CH₂ on C and N", "at": "C95", "modes": 1, "harmonic_per_cm": {"r²SCAN+rVV10": 2886, "rev-vdW-DF2": 2808, "PBEsol": 2818}, "with_anharmonicity_per_cm": 2751, "harmonic_with_D_per_cm": 2106, "normal_intensity_km_per_mol": {"r²SCAN+rVV10": 1.2, "rev-vdW-DF2": 0.3, "PBEsol": 0.3}, "in_plane_intensity_km_per_mol": {"PBEsol": 190}, "bond_Å": {"r²SCAN+rVV10": 1.107, "rev-vdW-DF2": 1.116, "PBEsol": 1.118}, "force_constant_eV_per_Å2": 25.7}, {"assignment": "antisymmetric deformation of CH₃ on C", "at": "C94", "share_percent": 74, "modes": 2, "harmonic_per_cm": {"r²SCAN+rVV10": 1487, "rev-vdW-DF2": 1443, "PBEsol": 1419}, "range_per_cm": [1475, 1492], "harmonic_with_D_per_cm": 1082, "normal_intensity_km_per_mol": {"r²SCAN+rVV10": 3.4, "rev-vdW-DF2": 3.6, "PBEsol": 4.4}, "in_plane_intensity_km_per_mol": {"PBEsol": 14}}, {"assignment": "antisymmetric deformation of CH₃ on N", "at": "C97", "share_percent": 67, "mixed_with": "antisymmetric deformation of CH₃ on C (15%)", "modes": 2, "harmonic_per_cm": {"r²SCAN+rVV10": 1478, "rev-vdW-DF2": 1434, "PBEsol": 1408}, "range_per_cm": [1465, 1495], "harmonic_with_D_per_cm": 1066, "normal_intensity_km_per_mol": {"r²SCAN+rVV10": 2.5, "rev-vdW-DF2": 2.3, "PBEsol": 3.4}, "in_plane_intensity_km_per_mol": {"PBEsol": 63}}, {"assignment": "scissor of CH₂ on C and N", "at": "C95", "share_percent": 53, "mixed_with": "antisymmetric deformation of CH₃ on N (31%)", "modes": 1, "harmonic_per_cm": {"r²SCAN+rVV10": 1458, "rev-vdW-DF2": 1415, "PBEsol": 1391}, "harmonic_with_D_per_cm": 1051, "normal_intensity_km_per_mol": {"r²SCAN+rVV10": 0.1, "rev-vdW-DF2": 0.0, "PBEsol": 0.0}, "in_plane_intensity_km_per_mol": {"PBEsol": 14}}, {"assignment": "umbrella of CH₃ on N", "at": "C97", "modes": 1, "harmonic_per_cm": {"r²SCAN+rVV10": 1432, "rev-vdW-DF2": 1396, "PBEsol": 1371}, "normal_intensity_km_per_mol": {"r²SCAN+rVV10": 1.2, "rev-vdW-DF2": 1.0, "PBEsol": 0.4}, "in_plane_intensity_km_per_mol": {"PBEsol": 11}}, {"assignment": "umbrella of CH₃ on C", "at": "C94", "share_percent": 69, "mixed_with": "wag of CH₂ on C and N (23%)", "modes": 1, "harmonic_per_cm": {"r²SCAN+rVV10": 1385, "rev-vdW-DF2": 1348, "PBEsol": 1327}, "normal_intensity_km_per_mol": {"r²SCAN+rVV10": 10, "rev-vdW-DF2": 7.2, "PBEsol": 12}, "in_plane_intensity_km_per_mol": {"PBEsol": 6.2}}, {"assignment": "wag of CH₂ on C and N", "at": "C95", "share_percent": 61, "mixed_with": "umbrella of CH₃ on C (28%)", "modes": 1, "harmonic_per_cm": {"r²SCAN+rVV10": 1371, "rev-vdW-DF2": 1333, "PBEsol": 1312}, "normal_intensity_km_per_mol": {"r²SCAN+rVV10": 1.4, "rev-vdW-DF2": 3.6, "PBEsol": 0.9}, "in_plane_intensity_km_per_mol": {"PBEsol": 3.4}}, {"assignment": "twist of CH₂ on C and N", "at": "C95", "share_percent": 69, "modes": 1, "harmonic_per_cm": {"r²SCAN+rVV10": 1324, "rev-vdW-DF2": 1282, "PBEsol": 1268}, "normal_intensity_km_per_mol": {"r²SCAN+rVV10": 0.1, "rev-vdW-DF2": 0.1, "PBEsol": 0.1}, "in_plane_intensity_km_per_mol": {"PBEsol": 28}}, {"assignment": "rock of CH₃ on N", "at": "C97", "share_percent": 38, "mixed_with": "rock of CH₃ on C (20%); rock of CH₂ on C and N (20%)", "modes": 1, "harmonic_per_cm": {"r²SCAN+rVV10": 1220, "rev-vdW-DF2": 1184, "PBEsol": 1170}, "normal_intensity_km_per_mol": {"r²SCAN+rVV10": 0.1, "rev-vdW-DF2": 0.0, "PBEsol": 0.6}, "in_plane_intensity_km_per_mol": {"PBEsol": 46}}, {"assignment": "N–C stretch of CH₂ on C and N", "at": "C95", "share_percent": 34, "mixed_with": "N–C stretch of CH₃ on N (31%)", "modes": 1, "harmonic_per_cm": {"r²SCAN+rVV10": 1178, "rev-vdW-DF2": 1152, "PBEsol": 1181}, "normal_intensity_km_per_mol": {"r²SCAN+rVV10": 0.9, "rev-vdW-DF2": 0.9, "PBEsol": 0.6}, "in_plane_intensity_km_per_mol": {"PBEsol": 180}, "bond_Å": {"r²SCAN+rVV10": 1.46, "rev-vdW-DF2": 1.464, "PBEsol": 1.455}, "force_constant_eV_per_Å2": 18.3}, {"assignment": "rock of CH₃ on N", "at": "C97", "share_percent": 51, "mixed_with": "rock of CH₃ on C (21%)", "modes": 2, "harmonic_per_cm": {"r²SCAN+rVV10": 1126, "rev-vdW-DF2": 1093, "PBEsol": 1081}, "range_per_cm": [1104, 1130], "normal_intensity_km_per_mol": {"r²SCAN+rVV10": 0.7, "rev-vdW-DF2": 0.6, "PBEsol": 0.6}, "in_plane_intensity_km_per_mol": {"PBEsol": 38}}, {"assignment": "C–C stretch of CH₃ on C", "at": "C94", "share_percent": 42, "mixed_with": "rock of CH₃ on C (18%)", "modes": 1, "harmonic_per_cm": {"r²SCAN+rVV10": 1073, "rev-vdW-DF2": 1043, "PBEsol": 1049}, "normal_intensity_km_per_mol": {"r²SCAN+rVV10": 0.2, "rev-vdW-DF2": 0.3, "PBEsol": 0.0}, "in_plane_intensity_km_per_mol": {"PBEsol": 1.3}, "bond_Å": {"r²SCAN+rVV10": 1.521, "rev-vdW-DF2": 1.527, "PBEsol": 1.52}, "force_constant_eV_per_Å2": 18.0}, {"assignment": "N–C stretch of CH₃ on N", "at": "C97", "share_percent": 36, "mixed_with": "C–C stretch of CH₃ on C (21%); rock of CH₃ on C (15%)", "modes": 1, "harmonic_per_cm": {"r²SCAN+rVV10": 999, "rev-vdW-DF2": 974, "PBEsol": 985}, "normal_intensity_km_per_mol": {"r²SCAN+rVV10": 10, "rev-vdW-DF2": 9.9, "PBEsol": 9.7}, "in_plane_intensity_km_per_mol": {"PBEsol": 75}, "bond_Å": {"r²SCAN+rVV10": 1.456, "rev-vdW-DF2": 1.46, "PBEsol": 1.45}, "force_constant_eV_per_Å2": 19.8}, {"assignment": "N–C stretch of CH₂ on C and N", "at": "C95", "share_percent": 33, "mixed_with": "C–C stretch of CH₃ on C (24%)", "modes": 1, "harmonic_per_cm": {"r²SCAN+rVV10": 885, "rev-vdW-DF2": 860, "PBEsol": 870}, "harmonic_with_D_per_cm": 742, "normal_intensity_km_per_mol": {"r²SCAN+rVV10": 11, "rev-vdW-DF2": 9.9, "PBEsol": 9.2}, "in_plane_intensity_km_per_mol": {"PBEsol": 36}, "bond_Å": {"r²SCAN+rVV10": 1.46, "rev-vdW-DF2": 1.464, "PBEsol": 1.455}, "force_constant_eV_per_Å2": 18.3}, {"assignment": "rock of CH₂ on C and N", "at": "C95", "share_percent": 46, "mixed_with": "rock of CH₃ on C (45%)", "modes": 1, "harmonic_per_cm": {"r²SCAN+rVV10": 802, "rev-vdW-DF2": 778, "PBEsol": 766}, "harmonic_with_D_per_cm": 594, "normal_intensity_km_per_mol": {"r²SCAN+rVV10": 1.2, "rev-vdW-DF2": 1.2, "PBEsol": 0.9}, "in_plane_intensity_km_per_mol": {"PBEsol": 2.2}}, {"assignment": "Ge–N stretch of N on two C and Ge", "at": "N96", "share_percent": 41, "mixed_with": "skeletal bend at N on two C and Ge (22%)", "modes": 1, "harmonic_per_cm": {"r²SCAN+rVV10": 614, "rev-vdW-DF2": 591, "PBEsol": 594}, "harmonic_with_D_per_cm": 547, "bond_Å": {"r²SCAN+rVV10": 1.86, "rev-vdW-DF2": 1.871, "PBEsol": 1.858}, "force_constant_eV_per_Å2": 14.8}, {"assignment": "skeletal bend at N on two C and Ge", "at": "N96", "share_percent": 51, "mixed_with": "skeletal bend at Ge on three Ge and N (25%)", "modes": 1, "harmonic_per_cm": {"r²SCAN+rVV10": 373, "rev-vdW-DF2": 361, "PBEsol": 349}, "harmonic_with_D_per_cm": 324, "normal_intensity_km_per_mol": {"r²SCAN+rVV10": 0.3, "rev-vdW-DF2": 0.1, "PBEsol": 0.0}}, {"assignment": "Ge–N stretch of N on two C and Ge", "at": "N96", "share_percent": 38, "mixed_with": "motion of the slab's own bonds (33%)", "modes": 1, "harmonic_per_cm": {"r²SCAN+rVV10": 343, "rev-vdW-DF2": 329, "PBEsol": 326}, "harmonic_with_D_per_cm": 308, "bond_Å": {"r²SCAN+rVV10": 1.86, "rev-vdW-DF2": 1.871, "PBEsol": 1.858}, "force_constant_eV_per_Å2": 14.8}, {"assignment": "skeletal bend at N on two C and Ge", "at": "N96", "share_percent": 26, "mixed_with": "motion of the slab's own bonds (25%); skeletal bend at Ge on three Ge and N (20%)", "modes": 1, "harmonic_per_cm": {"r²SCAN+rVV10": 311, "rev-vdW-DF2": 301, "PBEsol": 297}, "harmonic_with_D_per_cm": 279, "normal_intensity_km_per_mol": {"r²SCAN+rVV10": 0.0, "rev-vdW-DF2": 0.0, "PBEsol": 0.0}}], "agreement": "rev-vdW-DF2's wavenumbers lie a mean 2.9% below r²SCAN+rVV10's, and it agrees on the order of 61 of 61 pairs of bands 20 to 200 cm⁻¹ apart. PBEsol's wavenumbers lie a mean 3.4% below r²SCAN+rVV10's, and it agrees on the order of 60 of 61 pairs of bands 20 to 200 cm⁻¹ apart.", "positions_Å": "Ge50 9.01 7.89 14.03; C94 6.50 8.89 17.17; C95 7.27 9.05 15.86; N96 8.44 8.20 15.78; C97 9.49 8.58 16.71; H98 7.09 9.22 18.03; H99 6.24 7.84 17.32; H100 5.58 9.48 17.14; H101 6.60 8.80 15.03; H102 7.54 10.12 15.73; H103 9.76 9.65 16.64; H104 10.39 7.99 16.53; H105 9.18 8.38 17.74"}, "difference_spectrum": {"about": "r²SCAN+rVV10's harmonic spectrum of the moving groups alone, after the step less before, for a field along the normal, with Gaussian lines 20 cm⁻¹ wide at half height. These are its largest peaks above 950 cm⁻¹ that come from the bands given, each as the km/mol of one line of the same height. A band that only shifts makes a loss beside a gain, though one of the two can be too low or too weak to be listed. Gases aren't included. Nor are any groups that were held, whose intensities can change by as much or more, as an adsorbate screens or turns them.", "peaks": [{"per_cm": 3100, "gain": 8.2, "mostly": "antisymmetric C–H stretch of CH₃ on C"}, {"per_cm": 3078, "gain": 4.6, "mostly": "antisymmetric C–H stretch of CH₃ on N"}, {"per_cm": 3030, "gain": 23, "mostly": "C–H stretch of CH₃ on N"}, {"per_cm": 2992, "gain": 5.0, "mostly": "C–H stretch of CH₂ on C and N"}, {"per_cm": 2930, "gain": 10, "mostly": "C–H stretch of CH₃ on N"}, {"per_cm": 2886, "gain": 1.2, "mostly": "C–H stretch of CH₂ on C and N"}, {"per_cm": 2057, "mostly": "Ge–H stretch of GeH on three Ge"}, {"per_cm": 1472, "gain": 3.9, "mostly": "antisymmetric deformation of CH₃ on C"}, {"per_cm": 1432, "gain": 1.2, "mostly": "umbrella of CH₃ on N"}, {"per_cm": 1384, "gain": 11, "mostly": "umbrella of CH₃ on C"}, {"per_cm": 999, "gain": 10, "mostly": "N–C stretch of CH₃ on N"}], "held_groups": "By PBEsol's forces in fields of ±0.1 V/Å, and with each bond as a local mode, the held bonds' stretches' summed normal intensity goes from 176 to 147 km/mol for 7 Ge–H."}, "run_times": ["r²SCAN+rVV10 relaxation in VASP, after a rough warm-up in PBEsol, 2 runs (80 to 91 atoms): 676 to 1,347 s each on 32 vCPUs (AMD EPYC, Intel Xeon).", "r²SCAN+rVV10 force constants and dipole derivatives by finite differences in VASP, after a rough warm-up in PBEsol, 5 runs (80 to 91 atoms): 1,792 to 12,700 s each on 32 vCPUs (AMD EPYC, Intel Xeon).", "r²SCAN+rVV10 forces in two fields along the normal in VASP, after a rough warm-up in PBEsol, 2 runs (80 to 91 atoms): 510 to 838 s each on 32 vCPUs (AMD EPYC).", "rev-vdW-DF2 relaxation in VASP, after a rough warm-up in PBEsol, 2 runs (80 to 91 atoms): 1,325 to 1,926 s each on 16 vCPUs (AMD EPYC, Intel Xeon).", "rev-vdW-DF2 force constants and dipole derivatives by finite differences in VASP, after a rough warm-up in PBEsol, 3 runs (80 to 91 atoms): 2,074 to 11,747 s each on 16 vCPUs (AMD EPYC, Intel Xeon).", "rev-vdW-DF2 forces in two fields along the normal in VASP, after a rough warm-up in PBEsol, 2 runs (80 to 91 atoms): 441 to 920 s each on 16 vCPUs (AMD EPYC).", "PBEsol relaxation in VASP, after a rough warm-up in PBEsol, 2 runs (80 to 91 atoms): 273 to 556 s each on 16 vCPUs (AMD EPYC, Intel Xeon).", "PBEsol force constants and dipole derivatives by finite differences in VASP, after a rough warm-up in PBEsol, 3 runs (80 to 91 atoms): 1,190 to 6,337 s each on 16 vCPUs (AMD EPYC, Intel Xeon).", "PBEsol Born charges by perturbation theory in VASP, after a rough warm-up in PBEsol, 2 runs (80 to 91 atoms): 1,606 to 2,596 s each on 16 vCPUs (AMD EPYC).", "PBEsol forces in two fields along the normal in VASP, after a rough warm-up in PBEsol, 2 runs (80 to 91 atoms): 451 to 498 s each on 16 vCPUs (AMD EPYC)."]}